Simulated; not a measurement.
{"formula": "YAg2SnCl8", "space_group": "P2/m", "property": "orbital make-up of the electronic states", "method": {"name": "r²SCAN+rVV10, with Löwdin's projections of the states", "program": "our DFT code", "known_error": "In our tests on 61 crystals, our DFT code and VASP agreed within 0.05 eV on a centre and 1 point on a share nine times in ten, but another choice of orbitals often changes a share by 10 to 60% of itself, and typically moves a centre by 0.1 eV, or by 0.3 for an early metal's d and 0.7 for a metal's p."}, "notes": ["Our DFT code projects the states on free atoms' orbitals, made orthogonal by Löwdin's method, and our own script averages over energy, so counts and shares are approximate.", "A shell's centre is the mean energy of the middle 80% of its filled states, over all its element's atoms, and its marks are the means around their 10% and 90% points. Its count includes its share of the bonds, so a formally empty shell has one too.", "Energies are from the Fermi level, and states are counted down to −12 eV, or −17 for Y 4d, Sn 5s, Sn 5p and Cl 3p. A shell may have gaps between its marks, so its centre is a mean and needn't be a level. Weight in a distant band can pull a mark far out, and the centre too.", "Densities of states are of both spins, and are converged to about 5%, except beside narrow peaks and in dips. Those at the Fermi level are averaged over about 0.1 eV, so beside a steep edge they take in its tail.", "The rest of the states lies in shells that aren't named, such as most elements' outer s, or in no orbital, as between the atoms. Most metals' empty p shells aren't projected on, so their neighbours' counts and shares take in part of that weight.", "The d shell of Y is wide enough to take in part of the neighbours' states, so its weight in the filled states and at the Fermi level can be too high.", "These states are calculated without spin–orbit coupling, which would split Sn 5p."], "caution": "The crystal's structure or ground state is in some doubt; see the notes after the results.", "structure": {"cell": {"a": 6.1, "b": 7.963, "c": 6.416, "beta": 93.28}, "sites": [["Ag", "2i", 0, 0.2527, 0], ["Y", "1g", 0.5, 0, 0.5], ["Sn", "1h", 0.5, 0.5, 0.5], ["Cl", "2m", 0.2414, 0, 0.1629], ["Cl", "2n", 0.2347, 0.5, 0.1731], ["Cl", "4o", 0.2676, 0.2493, 0.6566]], "relaxed_in": "r²SCAN+rVV10", "starting_structure": "a calculated one from the Alexandria database"}, "values": {"filled_shells": {"Ag 4d": {"electrons_per_atom": 9.9, "centre_eV": -2.6, "lower_mark_eV": -4.3, "upper_mark_eV": -1.3}, "Y 4d": {"electrons_per_atom": 1.6, "centre_eV": null, "lower_mark_eV": null, "upper_mark_eV": -1.9}, "Sn 5s": {"electrons_per_atom": 1.6, "centre_eV": -6.02, "lower_mark_eV": -11.4, "upper_mark_eV": -0.2}, "Sn 5p": {"electrons_per_atom": 1.5, "centre_eV": null, "lower_mark_eV": null, "upper_mark_eV": -3.5}, "Cl 3p": {"electrons_per_atom": 5.5, "centre_eV": -3.61, "lower_mark_eV": -5.1, "upper_mark_eV": -1.9}}, "states_at_the_fermi_level_per_eV_per_atom": 0.27, "mean_states_per_eV_per_atom_in_ranges_from_the_fermi_level": {"−1.5 to 0 eV": 0.37, "−0.3 to 0 eV": 0.22, "0 to 0.3 eV": 0.25, "0 to 1.5 eV": 0.055}, "shares_at_the_fermi_level_percent": {"Cl 3p": 49, "Sn 5s": 33, "Ag 4d": 9, "Y 4d": 4, "the rest": 5}, "states_at_the_fermi_level_per_eV_per_atom_of_its_element": {"Ag 4d": 0.14, "Y 4d": 0.13, "Sn 5s": 1.07, "Sn 5p": 0.013, "Cl 3p": 0.19}}, "ground_state": {"method": "r²SCAN+rVV10", "program": "our DFT code", "energy_above_hull_meV_per_atom": 68, "magnetic_order": "none"}, "notes_on_the_results": {"notes": ["Part of Y 4d lies far down, among the s bands, which pull its lower mark down to −15.7 eV, and can pull its centre too, which comes out at −5.51 eV, so neither is given as a value.", "Part of Sn 5p lies far down, among the s bands, which pull its lower mark down to −16.0 eV, and can pull its centre too, which comes out at −7.39 eV, so neither is given as a value.", "Within 1.5 eV of the Fermi level the density of states, per eV and atom and averaged over about 0.1 eV, is highest (0.87) at −1.35 eV. It stays above half of that from −1.73 to −1.12 eV, which reaches beyond those 1.5 eV. Within 1.5 eV of the Fermi level it is lowest (0.000) at the upper end of that range.", "The remaining notes are on the crystal's structure and ground state.", "The ground state's Fermi level lies about 0.4 eV below a gap of about 2.6 eV, with 1 hole between them for every 12 atoms.", "In our runs, under 1% of the halogen-rich crystals that began from a measured structure were metals without moments. So the real crystal may distort, split its valences or take moments, and have a gap, though HSE06 seldom opened one in such a metal's own structure."]}, "run_times": {"this_property": ["Our DFT code, r²SCAN+rVV10 single point with density of states (12 atoms, 180 k-points, 990-point k-mesh for the density of states): 64 s on 16 vCPUs (Intel Xeon)."]}}